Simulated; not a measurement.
{"title": "SiCl₃* → SiCl₂* + Cl*, at neighbouring atoms of two dimers in one row (Ge–SiCl₃ and Ge–Cl) on Ge(001)-2×1", "sort": "decomposition of an adsorbed fragment", "process": "epitaxy on Ge from the vapour, or its doping, pretreatment or contamination", "equation": "SiCl₃* → SiCl₂* + Cl*", "surface": "Ge(001)-2×1: rows of dimers, eight to a cell. It is clean but for the reacting site. The site is neighbouring atoms of two dimers in one row (Ge and Ge), of which the first bears SiCl₃ and the second Cl. In the equation, * marks a group on the surface.", "series": [{"series": "decomposition of an adsorbed fragment, as the site changes (reaction: SiCl₃* → SiCl₂* + Cl*; crystal: Ge; face: (001)-2×1; cover of the other sites: none; other atom's group: Cl)", "what_changes": "the site", "here": "at neighbouring atoms of two dimers in one row (Ge–SiCl₃ and Ge–Cl)"}, {"series": "decomposition of an adsorbed fragment, as the reaction changes (crystal: Ge; face: (001)-2×1; cover of the other sites: none; site: neighbouring atoms of two dimers in one row; other atom's group: Cl)", "what_changes": "the reaction", "here": "SiCl₃* → SiCl₂* + Cl*, at neighbouring atoms of two dimers in one row (Ge–SiCl₃ and Ge–Cl)"}, {"series": "decomposition of an adsorbed fragment, as the crystal changes (reaction: SiCl₃* → SiCl₂* + Cl*; face: (001)-2×1; cover of the other sites: none; site: neighbouring atoms of two dimers in one row; other atom's group: Cl)", "what_changes": "the crystal", "here": "Ge, at neighbouring atoms of two dimers in one row (Ge–SiCl₃ and Ge–Cl)"}], "method": {"slab": "The slab has 7 atomic layers, and was built at the bulk's r²SCAN+rVV10 lattice constants. Its lowest two layers are held, as is the underside's ending of H. The top's reconstruction and cover were chosen, and weren't tested against others. For this record DFT relaxed all but the 64 held atoms of the slab's 149 (Ge₁₁₂SiH₃₂Cl₄), in a periodic cell of 16.00 by 16.00 Å at 90° (2.56 nm²) that is 25 Å high.", "dft": "Plane-wave PAW DFT in our DFT code, with a cutoff of 510 eV (around which the plane waves fade out), the single k-point (0.25, 0.25), Gaussian smearing of 0.02 eV and a dipole correction. Structures were converged on r²SCAN+rVV10's own forces, to 0.03 eV/Å unless a doubt says otherwise, by our optimiser, in which a learned potential only chooses the next point. Each energy is then a single point with a search for lower electronic states, magnetic ones included. The values in HSE06-D3(BJ), rev-vdW-DF2 and RPBE are such single points on r²SCAN+rVV10's structures, and not those methods' own minima or saddles. RPBE has no dispersion term, so can put a state that dispersion binds, as it does a large adsorbed molecule, far too high.", "search": "Paths were searched with the potential PET-MAD (PET-MAD-S 1.6, learned from r²SCAN without spin), with D3(BJ) added. From 7 choices of reacting atoms it relaxed 105 poses with the bonds half made, tried to climb from 16 of them to saddles, and drove the bonds from 10 other starts, and found 12 paths, repeats included. The choices were of these sorts: the group's Cl moves to a surface Ge atom that is bonded to its site, and its Si atom bonds to a surface Ge atom that is bonded to its site; the group's Cl moves to a surface Ge atom that is bonded to its site, and its Si atom bonds to a surface Ge atom that is two bonds from its site; the group's Cl moves to a surface Ge atom that is two bonds from its site, and its Si atom bonds to a surface Ge atom that is bonded to its site; the group's Cl moves to a surface Ge atom that is three or more bonds from its site, and its Si atom bonds to a surface Ge atom that is bonded to its site; the group's Cl moves to a surface Ge atom that is three or more bonds from its site, and its Si atom bonds to a surface Ge atom that is two bonds from its site. 3 of the lowest paths were then tried in DFT. The record gives one that runs downhill from the gas if there is one, and otherwise the lowest, preferring those without side reactions. Each saddle has a negative curvature in DFT, and was followed down on both sides. A lower path, or another reaction altogether, may exist.", "zero_point_terms": "They are harmonic, from the vibrations of 10 atoms at and around the reacting bonds, with all the others held. Each is for r²SCAN+rVV10's own states, and needn't suit a method whose value is between others.", "warnings": "The optimiser's points go through the program's interface for dynamics, which can warn of a trajectory's energy whenever the search jumps to an unrelated structure. A real change of electronic state at a given structure shows against its single point, and is then listed as a doubt."}, "known_errors": ["This sort of step missed our check against measurements. Against a barrier that we estimated from the measured lifetime of SiH₃ on Si(001) and an assumed prefactor, with zero-point terms added and the lowest of our mechanisms, r²SCAN+rVV10 was 0.34 eV too low (36% of its size). On the same structures the error was 0.34 eV (37%) in HSE06-D3(BJ), 0.53 eV (56%) in rev-vdW-DF2, 0.40 eV (43%) in RPBE.", "In 94 random steps of this kind, a second search with two to four times the tries found a path more than 0.1 eV lower, or one with no barrier, in 6, where barriers averaged 1.0 eV. Six slower ones hadn't ended, and neither search can find a mechanism that wasn't among its routes.", "On our structures, mostly of non-metals, VASP's single points repeated 133 of r²SCAN+rVV10's barriers to 0.008 eV on average (1% of their mean size), and 159 reaction energies to 0.012 eV (1%). A finer k-mesh moved such values by under 0.01 eV on average (under 1%), and by 0.17 eV at most.", "Energies are electronic ones, extrapolated to no smearing, with no zero-point, thermal or entropy terms and no spin–orbit coupling. They hold for this slab and coverage, and the slab's size wasn't varied for this case."], "doubts": ["Some of these results are doubtful; see the notes after them."], "reacting_bonds": {"site_and_mechanism": "the group's Cl moves to a surface Ge atom that is bonded to its site, and its Si atom bonds to a surface Ge atom that is bonded to its site", "bonds_to_form": ["Cl148–Ge12", "Si146–Ge12"], "bonds_to_break": ["Si146–Cl148"], "bonds_free_to_break_or_stay": ["Ge11–Ge12"]}, "outcome": "One saddle was found on the path.", "values": [{"quantity": "barrier", "definition": "The energy of the saddle less that of the surface before the step.", "eV": {"r²SCAN+rVV10": 1.01, "HSE06-D3(BJ)": 1.03, "rev-vdW-DF2": 0.89, "RPBE": 1.07}, "agreement": "The slab's 3 methods with dispersion span 0.14 eV, or 14% of r²SCAN+rVV10's value.", "zero_point_term_to_add_eV": {"r²SCAN+rVV10": -0.02}}, {"quantity": "reverse barrier", "definition": "The energy of the saddle less that of the path's end.", "eV": {"r²SCAN+rVV10": 0.61, "HSE06-D3(BJ)": 0.62, "rev-vdW-DF2": 0.34, "RPBE": 0.27}, "agreement": "The slab's 3 methods with dispersion span 0.28 eV, or 46% of r²SCAN+rVV10's value.", "zero_point_term_to_add_eV": {"r²SCAN+rVV10": -0.01}}, {"quantity": "reaction energy", "definition": "The energy of the path's end less that of the surface before the step. It's negative where the step releases energy. The product is the minimum in which this path ends, relaxed again from a start with unpaired spins, and may not be the lowest.", "eV": {"r²SCAN+rVV10": 0.4, "HSE06-D3(BJ)": 0.42, "rev-vdW-DF2": 0.56, "RPBE": 0.8}, "agreement": "The slab's 3 methods with dispersion agree on the sign, and span 0.16 eV, or 40% of r²SCAN+rVV10's value. RPBE, without dispersion, has the same sign as r²SCAN+rVV10.", "zero_point_term_to_add_eV": {"r²SCAN+rVV10": -0.01}}, {"quantity": "reaction energy to the lowest product found", "definition": "The same equation's energy, to the lowest product of a separate search over sites and conformers, which a learned potential proposed and DFT relaxed. No path to that product was calculated. This case's series take this value. Its route or site, before it relaxed: the group's Cl moves to a surface Ge atom that is three or more bonds from its site, and its Si atom bonds to a surface Ge atom that is two bonds from its site. In it Ge7 is bonded to Ge23, Si146, Ge8 and Ge19; Ge8 is bonded to Cl147, Ge24, Ge20 and Ge7; Si146 is bonded to Cl148, Cl149, Ge11 and Ge7; Cl147 is bonded to Ge8.", "eV": {"r²SCAN+rVV10": -0.07, "HSE06-D3(BJ)": -0.02, "rev-vdW-DF2": 0.02, "RPBE": 0.02}, "agreement": "The slab's 3 methods with dispersion lie on both sides of zero, and span 0.09 eV."}], "rate_constants": {"about": "log₁₀ of rates in s⁻¹ over one saddle at one site, by harmonic transition-state theory. Each takes its method's energies, and r²SCAN+rVV10's quantum vibrations of the atoms that the zero-point terms cover, with those under 50 cm⁻¹ raised to that. The spread is that of the methods with dispersion. It isn't the whole error, since tunnelling, other paths, anharmonic motion and the other atoms' entropy are left out. None is given where a barrier is too low for the theory, or from a molecule that the method binds by under 3kT. They haven't been checked against measurements, and aren't rates of growth or etching.", "tables": [{"of": "From the surface before the step over the saddle.", "rates": [{"celsius": 300, "log10_per_second": {"r²SCAN+rVV10": 3.8, "HSE06-D3(BJ)": 3.6, "rev-vdW-DF2": 4.8, "RPBE": 3.3}, "spread_in_decades": 1.2}, {"celsius": 400, "log10_per_second": {"r²SCAN+rVV10": 5.1, "HSE06-D3(BJ)": 5.0, "rev-vdW-DF2": 6.0, "RPBE": 4.7}, "spread_in_decades": 1.0}, {"celsius": 500, "log10_per_second": {"r²SCAN+rVV10": 6.1, "HSE06-D3(BJ)": 6.0, "rev-vdW-DF2": 6.9, "RPBE": 5.7}, "spread_in_decades": 0.9}]}, {"of": "Backwards from the path's end over the saddle.", "rates": [{"celsius": 300, "log10_per_second": {"r²SCAN+rVV10": 7.1, "HSE06-D3(BJ)": 7.1, "rev-vdW-DF2": 9.6, "RPBE": 10.1}, "spread_in_decades": 2.5}, {"celsius": 400, "log10_per_second": {"r²SCAN+rVV10": 7.9, "HSE06-D3(BJ)": 7.9, "rev-vdW-DF2": 10.0, "RPBE": 10.5}, "spread_in_decades": 2.1}, {"celsius": 500, "log10_per_second": {"r²SCAN+rVV10": 8.5, "HSE06-D3(BJ)": 8.5, "rev-vdW-DF2": 10.3, "RPBE": 10.8}, "spread_in_decades": 1.8}]}]}, "states": {"about": "All of these are r²SCAN+rVV10's, unless a key names another method. An atom's number is its place in the cell, and a bonded neighbour is any atom within about 1.3 times the sum of the covalent radii, which at a saddle can be a mere contact. Energies count from the surface before the step, with any arriving gas far away. An imaginary wavenumber is from DFT's curvature along a direction that the optimiser's model gave, so its size is a lower limit. Bader's charges are left out where their basins were doubtful, and on a slab with covalent bonds between like atoms, where their signs can mislead. Löwdin's are on another scale, and are too positive by the electrons that their orbitals miss, as their mean shows. Atoms' moments are Hirshfeld's. A slab's gap and edges are those of the whole thin slab at its k-points, surface states and underside included, so they aren't the material's own. Those points omit Γ, so they can overstate even the slab's gap, and serve only to compare states. The dipole is the whole cell's, and is positive where its positive end is on top.", "in_order": [{"state": "the surface before the step", "is": "a minimum", "energy_eV": 0.0, "lengths_Å": {"Cl148–Ge12": 4.52, "Si146–Ge12": 4.12, "Si146–Cl148": 2.04, "Ge11–Ge12": 2.5}, "bonded_neighbours_Å": {"Ge11": "Si146 2.36, Ge23 2.45, Ge27 2.45, Ge12 2.50", "Ge12": "Ge28 2.43, Ge24 2.43, Ge11 2.50", "Si146": "Cl148 2.04, Cl149 2.05, Cl147 2.06, Ge11 2.36", "Cl148": "Si146 2.04"}, "loewdin_charges_e": {"Ge11": -0.06, "Ge12": 0.19, "Si146": 0.95, "Cl148": -0.19, "mean of all atoms": 0.03}, "gap_eV": {"r²SCAN+rVV10": 0.73, "HSE06-D3(BJ)": 1.06}, "band_edges_from_the_vacuum_eV": {"r²SCAN+rVV10": {"highest_filled": -5.37, "lowest_empty": -4.64}, "HSE06-D3(BJ)": {"highest_filled": -5.48, "lowest_empty": -4.42}}, "dipole_e_Å": -0.43}, {"state": "the path's start", "is": "a minimum", "energy_eV": 0.0, "lengths_Å": {"Cl148–Ge12": 4.51, "Si146–Ge12": 4.11, "Si146–Cl148": 2.04, "Ge11–Ge12": 2.5}}, {"state": "the saddle", "is": "a saddle", "energy_eV": 1.01, "lengths_Å": {"Cl148–Ge12": 2.36, "Si146–Ge12": 2.59, "Si146–Cl148": 2.51, "Ge11–Ge12": 3.21}, "angles_deg": {"Si146–Cl148–Ge12": 64, "Ge11–Ge12–Cl148": 107, "Cl148–Si146–Ge12": 55, "Ge11–Ge12–Si146": 46}, "imaginary_wavenumber_per_cm": 101, "bonded_neighbours_Å": {"Ge11": "Si146 2.34, Ge23 2.46, Ge27 2.46", "Ge12": "Cl148 2.36, Ge24 2.46, Ge28 2.47, Si146 2.59", "Si146": "Cl149 2.03, Cl147 2.04, Cl148 2.51, Ge11 2.34, Ge12 2.59", "Cl148": "Ge12 2.36, Si146 2.51"}, "loewdin_charges_e": {"Ge11": 0.05, "Ge12": 0.22, "Si146": 0.82, "Cl148": -0.19, "mean of all atoms": 0.03}, "gap_eV": {"r²SCAN+rVV10": 0.77, "HSE06-D3(BJ)": 1.12}, "dipole_e_Å": -0.37}, {"state": "the path's end", "is": "a minimum", "energy_eV": 0.4, "lengths_Å": {"Cl148–Ge12": 2.21, "Si146–Ge12": 2.4, "Si146–Cl148": 3.64, "Ge11–Ge12": 3.89}, "bonded_neighbours_Å": {"Ge11": "Si146 2.38, Ge27 2.45, Ge23 2.45", "Ge12": "Cl148 2.21, Si146 2.40, Ge24 2.45, Ge28 2.45", "Si146": "Cl149 2.05, Cl147 2.06, Ge11 2.38, Ge12 2.40", "Cl148": "Ge12 2.21"}, "loewdin_charges_e": {"Ge11": -0.03, "Ge12": 0.24, "Si146": 0.69, "Cl148": -0.26, "mean of all atoms": 0.03}, "moments_muB": {"cell": 0.0, "Ge16": -0.5, "Ge11": 0.46}, "gap_eV": {"r²SCAN+rVV10": 0.54, "HSE06-D3(BJ)": 0.85}, "dipole_e_Å": -0.52}]}, "structures": {"about": "Positions in Å of the reacting groups and the atoms that hold them, with the vacuum along +z. The slab is periodic in its plane, so two bonded atoms may be printed a cell apart. The minima and saddles are r²SCAN+rVV10's.", "the path's start": "Ge11 8.73 7.99 15.21; Ge12 11.21 8.01 14.89; Ge23 8.06 5.98 14.00; Ge24 11.92 5.83 14.09; Ge27 8.07 10.06 14.06; Ge28 11.91 10.20 14.12; Si146 8.00 7.72 17.44; Cl147 8.11 5.73 17.96; Cl148 9.09 8.77 18.80; Cl149 6.03 8.27 17.57", "the saddle": "Ge11 8.30 8.01 15.38; Ge12 11.50 7.99 15.06; Ge23 8.10 5.96 14.03; Ge24 11.91 5.79 14.06; Ge27 8.11 10.08 14.06; Ge28 11.89 10.24 14.12; Si146 9.89 7.91 17.09; Cl147 9.69 6.16 18.12; Cl148 12.39 7.88 17.24; Cl149 9.77 9.53 18.30", "the path's end": "Ge11 7.94 8.02 15.52; Ge12 11.82 7.95 15.37; Ge23 8.05 6.03 14.09; Ge24 11.94 5.85 14.11; Ge27 8.02 9.99 14.07; Ge28 11.93 10.03 14.09; Si146 9.92 7.98 16.83; Cl147 9.93 6.30 18.03; Cl148 13.55 7.97 16.74; Cl149 10.12 9.61 18.07"}, "notes_on_the_results": {"doubts": ["A further relaxation, which began with an unpaired electron on each lone dangling bond, lowered the path's end by 0.11 eV in r²SCAN+rVV10, and the values use that form. The way to it wasn't calculated, and any other state with two such bonds may be too high by about as much."]}, "run_times": ["relaxations with the learned potential PET-MAD and D3(BJ) (149 atoms): 46 s on 8 vCPUs (Intel Xeon).", "r²SCAN+rVV10 relaxation in our DFT code, with the learned potential PET-MAD choosing the steps, 15 runs (149 to 151 atoms): 244 to 1,000 s each on 16 vCPUs (AMD EPYC, Intel Xeon).", "r²SCAN+rVV10 single point in our DFT code, with a search for lower electronic states, 13 runs (149 atoms): 201 to 1,065 s each on 16 vCPUs (AMD EPYC, AMD EPYC 9755, Intel Xeon, Intel Xeon 6975P-C, Intel Xeon Platinum 8488C).", "search for the step's paths with the learned potential PET-MAD and D3(BJ) (149 atoms): 4,183 s on 16 vCPUs (AMD EPYC).", "r²SCAN+rVV10 search for saddles and their ends in our DFT code, with the learned potential PET-MAD choosing the steps (149 atoms): 2,095 s on 16 vCPUs (AMD EPYC).", "rev-vdW-DF2 single point in our DFT code, with a search for lower electronic states, 2 runs (149 atoms): 179 to 189 s each on 16 vCPUs (AMD EPYC).", "RPBE single point in our DFT code, with a search for lower electronic states, 2 runs (149 atoms): 134 to 154 s each on 16 vCPUs (AMD EPYC).", "HSE06-D3(BJ) single point in our DFT code, with a search for lower electronic states, 2 runs (149 atoms): 39 to 45 s each on one H100.", "rev-vdW-DF2 single points on 2 structures in our DFT code, with a search for lower electronic states (149 atoms): 704 s on 16 vCPUs (AMD EPYC).", "RPBE single points on 2 structures in our DFT code, with a search for lower electronic states (149 atoms): 726 s on 16 vCPUs (Intel Xeon).", "HSE06-D3(BJ) single points on 2 structures in our DFT code, with a search for lower electronic states (149 atoms): 78 s on one H100.", "r²SCAN+rVV10 force constants by finite differences in our DFT code, 3 runs (149 atoms): 1,663 to 7,552 s each on 16 vCPUs (AMD EPYC, Intel Xeon).", "search for the lowest product with the learned potential PET-MAD and D3(BJ) (149 atoms): 393 s on 16 vCPUs (AMD EPYC)."]}